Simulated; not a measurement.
{"defect": "interstitial O", "place": "2.0 Å from the electrode's outer plane at interface 2", "stack": "amorphous SiO₂ between W(110) electrodes with 1.8 more O per nm²", "series": ["Interstitial O, in a stack of amorphous SiO₂ between W(110) electrodes with 1.8 more O per nm², by its depth", "Interstitial O at the interface, for amorphous SiO₂ between electrodes, by the electrode", "Interstitials at interface 2, in a stack of amorphous SiO₂ between W(110) electrodes with 1.8 more O per nm², by the element"], "model": "The clean cell has 210 atoms and an area of 114 Å², with sides of 10.4 and 11.0 Å. It repeats the electrode and the oxide with no vacuum, so it's a shorted capacitor with two interfaces, whose outer planes of metal are 19.6 Å apart. The electrode is 5 atomic planes of bcc W(110). It has r²SCAN's lattice. The oxide has 2 O atoms beyond its formula for each interface. The learned potential PET-MAD melted the oxide and cooled it over 19 ps to its bulk's density, with springs that kept the electrode whole, the silica fully bonded and the layers from mixing. r²SCAN took the lowest of 2 such stacks, tried 28 local disturbances on it (none of the last round lowered it by over 0.06 eV), and relaxed its atoms and period. It is one model, and a real interface has many structures. A barrier comes from a straight line through the oxide's inner potentials, extended towards the metal, though in a glass they can bend. ", "method": "Plane-wave PAW DFT, with waves that fade out about a cutoff of 510 eV and end at 561, a shifted 2×2×1 k-mesh and 0.2 eV of Gaussian smearing, extrapolated to none. The meta-GGA r²SCAN relaxed all the atoms. The screened hybrid HSE06, the meta-GGA LAK and the GGA PBEsol are single points on its structures. Each functional's last run had a search for lower electronic states, and a free spin unless a note says otherwise. A hybrid gives the oxide the widest gap of these, and is the least suited to the metal. The learned potential PET-MAD tried it in 14 voids of this region, and relaxed 29 more starts around the best. r²SCAN relaxed 6 of the resulting forms. Before r²SCAN's lowest form was chosen, another learned potential relaxed 64 distortions of the best so far, and r²SCAN relaxed 3 of the new forms that it gave. The lattice is the clean stack's. Every formation energy includes r²SCAN's step to a 4×4×1 mesh, which is −0.03 eV. The oxide's band edges are its bulk's in the same functional, lined up by the potential at its inner atoms. A glass's lie in the tails of its bands. The cell is neutral, so any charge on the defect comes from the electrodes, whose Fermi level sets it. Every value is for this cell's 8.8 × 10¹³ defects per cm², with no correction to a lone defect. Inside the oxide that density favours smaller charges, lowers a positive defect's levels and raises a negative one's. No value has vibrations or temperature.", "known_errors": "Against 10 measured barriers for electrons, in stacks with stoichiometric interfaces, HSE06 was 1.34 eV off on average (42% of their size), mostly too low. That failed our check, as it did no better between like cases than predicting no change. Against 8 measured barriers for electrons, in stacks with oxidised interfaces, HSE06 was 0.80 eV off on average (25% of their size), mostly too low. That failed our check, as it did no better between like cases than predicting no change. A defect's shift of the barrier had the measured sign in 9 of 9 cases in HSE06, as a median over sites, though 7 of those medians were under 0.1 eV. No formation energy or size of a shift was checked. Where this model's barriers differ from a real gate's, a defect inside the oxide can take another charge there, and its energy differs by about its charge times that. In r²SCAN, doubling the cell's area (at one k-point) lowered the formation energies of charged defects inside the oxide by 0.07 to 0.21 eV in HfO₂ (four cases, averaging 3.5% of their mean size) and by 0.4 to 0.5 eV in SiO₂ (three, 23%). It moved two in amorphous Al₂O₃ by −0.1 and +0.7 eV, the second of which had rebuilt the small cell's glass, and two at an interface by up to 0.06 eV. A harder search, from other random starts, agreed within 0.02 eV in 22 of 23 sampled cases, and lowered one O vacancy in a glass by 1.4 eV (23%). Both used only PET-MAD. Further starts from another learned potential lowered 5 of 50 cases by over 0.1 eV, by a median of 0.4 eV (19%) and up to 4.8, and the method says whether this case had those. No search annealed, so a lower form can still be missed, above all in a glass.", "notes": ["The barrier's shift is this form's, and not the defect's in general. In r²SCAN another form is 0.03 eV higher, and at this cell's density shifts it by +0.06 eV instead of −0.09."], "conventions": "A formation energy exchanges atoms with O₂ molecules. Edges and peaks count from the Fermi level, and the near atoms' places from the defect, with z rising through the oxide from interface 1 to 2. The barrier runs from the Fermi level to the oxide's conduction edge. The bands' shift fades towards a far electrode because the two are shorted. The barrier's shift follows that of the bands back to the nearer interface, and a positive one raises the electrode's effective work function. A peak is one in the density of Kohn–Sham states on the oxide's atoms near the defect, between −5 and +2.8 eV, and isn't a charge transition level. An orbital of both spins that lay wholly on those atoms would count as two states.", "formation_energy_eV": {"HSE06": -3.8, "LAK": -4.06, "r²SCAN": -4.12, "PBEsol": -3.87}, "electron_barrier_of_the_clean_interface_eV": {"HSE06": 2.91, "LAK": 2.33, "r²SCAN": 2.57, "PBEsol": 2.19}, "shift_of_that_barrier_eV": {"HSE06": -0.1, "LAK": -0.1, "r²SCAN": -0.09, "PBEsol": -0.09}, "agreement_of_the_functionals": {"formation_energy": "the same sign in all, with a spread of 0.32 eV, or 8% of its mean size", "shift_of_the_barrier": "the same sign in all, with a spread of 0.01 eV, or 11% of its mean size"}, "relaxed_structure": {"r²SCAN": {"bonds_angstrom": {"O211": {"Si148": 1.6, "W13": 1.98}}, "largest_move_of_a_host_atom_angstrom": {"within 5 Å": 0.53, "beyond": 0.58}, "near_atoms_angstrom": {"O211": [0.0, 0.0, 0.0], "Si148": [-1.39, -0.35, -0.7], "W13": [-0.05, 0.07, 1.97], "O188": [-1.18, -0.18, -2.29], "O123": [-2.6, 0.56, -0.14], "O193": [-1.83, -1.96, -0.36], "O209": [1.01, 2.59, 0.36], "O86": [2.78, -0.39, -1.72], "W12": [2.55, -0.51, 2.02], "W2": [0.19, -2.58, 2.1], "W14": [-2.81, 0.81, 1.78], "O114": [3.34, 0.97, 0.59], "O171": [0.23, 2.88, -2.13], "Si185": [1.46, 3.09, -1.12], "W9": [-0.31, 3.01, 1.95], "Si162": [-1.05, -3.4, -0.66], "O168": [0.3, -3.6, 0.24]}}}, "other_minima_without_the_electronic_search": {"r²SCAN": [{"eV_higher": 0.27, "bonded_to": "two W and one Si"}, {"eV_higher": 0.32, "bonded_to": "two W and one Si"}, {"eV_higher": 0.43, "bonded_to": "one Si and one W"}, {"eV_higher": 0.5, "bonded_to": "two W and one Si"}]}, "electrons": {"HSE06": {"oxide_edges_nearest_the_defect_in_the_clean_stack_eV": {"valence": -4.56, "conduction": 2.91}, "those_edges_as_the_layer_of_defects_shifts_them_eV": {"valence": -4.63, "conduction": 2.84}, "peaks_that_it_adds_in_that_gap": "none found", "bader_electrons_gained_by_the_electrode": -0.31, "bader_charges": {"O211": -1.47, "Si148": 3.3, "W13": 0.43}, "their_changes_from_the_clean_stack": {"Si148": 1.24, "W13": 0.42}, "spin_on_the_near_atoms_muB": 0.0, "shift_of_the_oxide's_bands_eV_by_distance_from_that_interface": {"5 Å": -0.07, "7 Å": -0.07, "10 Å": -0.03, "13 Å": -0.03, "16 Å": -0.02}}, "LAK": {"oxide_edges_nearest_the_defect_in_the_clean_stack_eV": {"valence": -3.88, "conduction": 2.33}, "those_edges_as_the_layer_of_defects_shifts_them_eV": {"valence": -3.96, "conduction": 2.26}, "peaks_that_it_adds_in_that_gap": "none found", "bader_electrons_gained_by_the_electrode": -0.26, "bader_charges": {"O211": -1.49, "Si148": 3.35, "W13": 0.45}, "their_changes_from_the_clean_stack": {"Si148": 1.32, "W13": 0.38}, "spin_on_the_near_atoms_muB": 0.0, "shift_of_the_oxide's_bands_eV_by_distance_from_that_interface": {"5 Å": -0.07, "7 Å": -0.06, "10 Å": -0.03, "13 Å": -0.03, "16 Å": -0.02}}, "r²SCAN": {"oxide_edges_nearest_the_defect_in_the_clean_stack_eV": {"valence": -3.79, "conduction": 2.57}, "those_edges_as_the_layer_of_defects_shifts_them_eV": {"valence": -3.86, "conduction": 2.5}, "peaks_that_it_adds_in_that_gap": "none found", "bader_electrons_gained_by_the_electrode": -0.29, "bader_charges": {"O211": -1.46, "Si148": 3.32, "W13": 0.42}, "their_changes_from_the_clean_stack": {"Si148": 1.26, "W13": 0.41}, "spin_on_the_near_atoms_muB": 0.0, "shift_of_the_oxide's_bands_eV_by_distance_from_that_interface": {"5 Å": -0.07, "7 Å": -0.06, "10 Å": -0.03, "13 Å": -0.03, "16 Å": -0.02}}, "PBEsol": {"oxide_edges_nearest_the_defect_in_the_clean_stack_eV": {"valence": -3.44, "conduction": 2.19}, "those_edges_as_the_layer_of_defects_shifts_them_eV": {"valence": -3.51, "conduction": 2.12}, "peaks_that_it_adds_in_that_gap": "none found", "bader_electrons_gained_by_the_electrode": -0.31, "bader_charges": {"O211": -1.4, "Si148": 3.23, "W13": 0.41}, "their_changes_from_the_clean_stack": {"Si148": 1.19, "W13": 0.42}, "spin_on_the_near_atoms_muB": 0.0, "shift_of_the_oxide's_bands_eV_by_distance_from_that_interface": {"5 Å": -0.07, "7 Å": -0.05, "10 Å": -0.03, "13 Å": -0.03, "16 Å": -0.02}}}, "run_times": ["survey of an interstitial's places with the learned potential PET-MAD (211 atoms): 128 s on 16 vCPUs (Intel Xeon).", "search of the defect's forms with the learned potential PET-MAD (211 atoms): 219 s on 16 vCPUs (Intel Xeon).", "relaxation with r²SCAN, 11 runs (210 to 211 atoms): 64 to 636 s each on 16 vCPUs (AMD EPYC, Intel Xeon).", "single point with r²SCAN, 4 runs (210 to 211 atoms): 154 to 846 s each on 32 vCPUs (AMD EPYC, Intel Xeon).", "relaxations with a learned potential, and not DFT (211 atoms): 12 s on one shared H100.", "single point with HSE06, 2 runs (210 to 211 atoms): 126 to 141 s each on one H200.", "single point with LAK, 2 runs (210 to 211 atoms): 445 to 673 s each on 32 vCPUs (AMD EPYC).", "single point with PBEsol, 2 runs (210 to 211 atoms): 182 to 268 s each on 32 vCPUs (AMD EPYC)."]}